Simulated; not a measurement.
{"formula": "Sc8Si3Te4S", "space_group": "R-3m", "property": "relaxed structure and formation energy", "method": {"name": "r²SCAN", "program": "dft", "known_error": "On compounds other than oxides and halides in our tests, it missed measured formation enthalpies by 0.06 eV per atom and volumes by 1.6% on average. Its competing phases and elements may have used any of our builds. Put on one zero, their energies agreed within 0.13 meV per atom in nine of ten, but about one magnetic run in fifty ended in another state."}, "notes": ["A learned potential took the relaxation's first steps, and DFT finished it. No distortion of lower symmetry was looked for, except any that an order of spins or orbitals brings, so the crystal may be unstable against one.", "The values with spin–orbit coupling rest on a further run, with no atom moved. All the others leave it out.", "The hull is built from a list of measured and predicted phases of these elements, in the same method. Most of those were relaxed by a learned potential and then loosely by DFT, which in a few left the potential's cell as it was.", "In our tests the cohesive energies of 22 transition metals missed by 0.4 eV per atom on average, and a compound carries its elements' errors in proportion.", "The states at the Fermi level are averaged over about 0.1 eV.", "A label such as Sc1 counts that element's sites, in the structure's order.", "The formation energy is relative to hcp Sc (ferromagnetic in r²SCAN, unlike the real metal; the moments lower that metal by about 40 meV per Sc atom), diamond Si, trigonal Te and orthorhombic S₈.", "Our list of phases has no other structure of this formula, so none was compared."], "structure": {"cell": {"a": 7.929, "c": 19.992}, "sites": [["Sc", "6c", 0, 0, 0.2391], ["Sc", "18h", 0.1647, 0.8353, 0.0957], ["Si", "9d", 0.5, 0, 0.5], ["Te", "3a", 0, 0, 0], ["Te", "9e", 0.5, 0, 0], ["S", "3b", 0, 0, 0.5]], "relaxed_in": "r²SCAN", "before_relaxation": {"source": "a calculated one from the Alexandria database", "space_group": "R-3m", "cell": {"a": 7.917, "c": 20.026}, "sites": [["Sc", "6c", 0, 0, 0.2391], ["Sc", "18h", 0.1651, 0.8349, 0.0958], ["Si", "9d", 0.5, 0, 0.5], ["Te", "3a", 0, 0, 0], ["Te", "9e", 0.5, 0, 0], ["S", "3b", 0, 0, 0.5]]}}, "values": {"formation_energy_eV_per_atom": -1.26, "energy_above_hull_meV_per_atom": 18, "cohesive_energy_eV_per_atom": 4.9, "band_gap_eV": 0.0, "states_at_fermi_level_per_eV_per_atom": 0.33, "unenhanced_sommerfeld_coefficient_mJ_per_K2_per_mol_of_atoms": 0.78, "density_g_per_cm3": 4.51, "volume_Å3_per_atom": 22.68, "magnetic_order": "none", "formation_energy_with_spin_orbit_eV_per_atom": -1.255, "band_gap_with_spin_orbit_eV": 0.0, "states_at_fermi_level_with_spin_orbit_per_eV_per_atom": 0.33, "dimensions_of_bonding": 3, "is_polar": false, "nearest_neighbours_Å": {"Sc–Si": 2.68, "Sc–S": 2.72, "Sc–Te": 2.96}, "neighbours": {"Sc1": "3 Si at 2.71 Å and 3 Te at 2.96 Å", "Sc2": "2 Si at 2.68 Å, 1 S at 2.72 Å, 3 Te (1 at 2.96 and 2 at 2.99 Å) and 3 Sc (1 at 3.65 and 2 at 3.66 Å)", "Si": "6 Sc (4 at 2.68 and 2 at 2.71 Å) [octahedron, angles 85 to 95°]", "Te1": "6 Sc at 2.96 Å [TeSc₆ octahedron, angles 83 to 97°]", "Te2": "6 Sc (2 at 2.96 and 4 at 2.99 Å) [TeSc₆ octahedron, angles 83 to 97°]", "S": "6 Sc at 2.72 Å [SSc₆ octahedron, angles 85 to 95°]"}, "shortest_distances_of_other_pairs_Å": {"Si–Si": 3.96}, "lowest_mixture_of_other_formulas": [{"formula": "Sc5Te6", "space_group": "P-3m1", "share_of_atoms": 0.344, "formation_energy_eV_per_atom": -1.433, "structure_is_by_analogy": true}, {"formula": "ScSi", "space_group": "Cmcm", "share_of_atoms": 0.281, "formation_energy_eV_per_atom": -0.87, "structure_is_from": "the Materials Project"}, {"formula": "Sc2TeS", "space_group": "P6_3/mmc", "share_of_atoms": 0.25, "formation_energy_eV_per_atom": -1.759, "structure_is_by_analogy": true}, {"formula": "Sc5Si3", "space_group": "P6_3/mcm", "share_of_atoms": 0.125, "formation_energy_eV_per_atom": -0.81, "structure_is_from": "the Materials Project"}], "energy_above_that_mixture_meV_per_atom": 18}, "notes_on_the_results": {"notes": ["Through its 3 Te, Sc1 shares edges with 3 Sc, and corners with 9 Sc (Sc–Te–Sc 83 to 180°). Through its 3 Te and 1 S, Sc2 shares edges with 5 Sc, and corners with 10 Sc (Sc–S/Te–Sc 83 to 180°). That count leaves out Si.", "No lower state came from starting with parallel spins."]}, "run_times": {"relaxation_and_ground_state": ["The learned potential PET-MAD, first guess at the structure, which DFT may not use (16 atoms): 13 s on 4 vCPUs (AMD EPYC).", "r²SCAN single point, 4 runs (16 atoms): from 7 s (98 k-points, light settings) to 17 s (3×3×3 k-mesh, spin-polarised) on 4 vCPUs (AMD EPYC), summing to 53 s.", "r²SCAN single point (16 atoms, 700 k-points): 20 s on 16 vCPUs (AMD EPYC).", "r²SCAN relaxation (16 atoms, 5×5×5 k-mesh, 5 steps): 10 s on 16 vCPUs (AMD EPYC).", "r²SCAN single point with band energies (16 atoms, 5×5×5 k-mesh, bands at 90 k-points): 13 s on 16 vCPUs (AMD EPYC).", "r²SCAN single point with density of states (16 atoms, 4×4×4 k-mesh, 8×8×8 k-mesh for the density of states): 7 s on 16 vCPUs (AMD EPYC).", "r²SCAN+SOC single point with density of states (16 atoms, 4×4×4 k-mesh, 8×8×8 k-mesh for the density of states): 38 s on 16 vCPUs (AMD EPYC).", "Together these used 28 vCPU-minutes."]}}